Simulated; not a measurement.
{"formula": "AgGaTeSe", "space_group": "I2_12_12_1", "property": "effective masses", "method": {"name": "r²SCAN+rVV10 without spin–orbit coupling or phonons, as the bare bands' conductivity masses, averaged over each edge's carriers at 300 K", "program": "The DFT code and BoltzTraP2 26.3.1", "known_error": "In our tests against HSE06 with spin–orbit coupling, r²SCAN's mean masses were 8% off for the electrons of 12 semiconductors and 13% off for the holes of nine, which were mostly too light."}, "notes": ["A carrier's mass is the harmonic mean over directions.", "The distance to the next band is the least at one k-point, among the states within 0.1 eV of the edge.", "Spin–orbit coupling on its heavy atoms can change the masses markedly.", "The remaining notes are on the crystal's structure and ground state.", "r²SCAN+rVV10 puts Cu's and Ag's filled d levels too high, so such a compound's gap is typically 0.6 to 1.1 eV too narrow, and can close.", "With spin–orbit coupling a gap in r²SCAN+rVV10 is usually too narrow, so it needn't be nearer the real one than the gap without."], "structure": {"cell": {"a": 6.056, "b": 6.284, "c": 11.436}, "sites": [["Ag", "4c", 0, 0.25, 0.1086], ["Ga", "4c", 0, 0.25, 0.6192], ["Te", "4a", 0.7381, 0, 0.25], ["Se", "4b", 0.25, 0.9623, 0]], "relaxed_in": "r²SCAN+rVV10", "starting_structure": "a calculated one from the Materials Project"}, "values": {"electron_mass_mₑ": 0.1, "electron_masses_by_direction_mₑ": {"along c": 0.094, "along a": 0.098, "along b": 0.12}, "electron_density_of_states_mass_mₑ": 0.095, "effective_density_of_conduction_states_at_300_K_per_cm3": 7.3e+17, "conduction_bottom_at": "Γ", "distance_to_the_next_conduction_band_eV": 1.6, "hole_mass_mₑ": 0.58, "hole_masses_by_direction_mₑ": {"along c": 0.5, "along a": 0.55, "along b": 0.76}, "hole_density_of_states_mass_mₑ": 0.8, "effective_density_of_valence_states_at_300_K_per_cm3": 1.8e+19, "valence_top_at": "Γ", "distance_to_the_next_valence_band_eV": 0.01}, "ground_state": {"method": "r²SCAN+rVV10", "program": "dft", "energy_above_hull_meV_per_atom": 15, "magnetic_order": "none"}, "run_times": {"this_property": ["r²SCAN+rVV10 single point with band energies (8 atoms, 5×5×5 k-mesh, bands at 48 k-points): 26 s on 4 vCPUs (AMD EPYC).", "r²SCAN+rVV10 single point with band energies, 5 runs (8 atoms, 5×5×5 k-mesh): from 11 s (bands at 258 k-points) to 19 s (bands at 235 k-points) on 16 vCPUs (AMD EPYC), summing to 78 s.", "BoltzTraP2, band interpolation and Boltzmann transport (8 atoms, 4 bands, 769 irreducible k-points): 30 s on 4 vCPUs (AMD EPYC).", "Together these used 25 vCPU-minutes."]}}